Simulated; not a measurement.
{"material": "amorphous Al₄₉Y₃₆Si₁₅ oxide", "family": "silicate glasses and oxynitrides", "design": {"base": "Al", "second": "Si", "second_percent": 15, "third": "Y", "third_percent": 36, "fourth": null, "fourth_percent": 0, "nitrogen": 0}, "nominal_atomic_percent": {"Al": 19.03, "O": 61.17, "Si": 5.83, "Y": 13.98}, "method": "One cell of this glass, which learned potentials quenched from the melt and DFT then relaxed. One cell's values scatter about the glass's. Springs kept the hot anions from pairing. So fast a quench leaves more disorder than a real glass has, and the composition may really crystallise or unmix. VASP then calculated the cells in r²SCAN+rVV10 at one k-point, without spin. A cell counts as relaxed if no force is over 0.15 eV/Å. A learned potential proposes how the ions follow a strain or a field, and directions in which it slides are pinned. That can leave one cell's modulus a fifth too high. The moduli are Voigt's averages, an upper bound. Neighbours are counted within 1.32 times the cation's usual distance to its three nearest anions, and their means are over the cations. The mean bond length averages each kind of bond's median. The formation energy is from the elements' crystals and molecules, whose runs had their own cutoff and k-meshes, with no correction. The electrons' responses are plain r²SCAN's. The spectrum is of independent electrons on a finer mesh, with the empty bands raised by HSE06's shift. Tauc's line is fitted where α is 30,000 to 200,000 per cm, and no gap is given where it ends well below the cells' lowest transitions. The index is at 633 nm, from ε∞ in a finite field, with that spectrum's dispersion.", "check_against_measurements": {"summary": "Against measurements on dense films and bulk glasses of oxides and oxynitrides, this method's mean error, and its root-mean-square error in a change, were: density 1% low and 5% (45 cases); Young's modulus 18% low and 21% (29 cases); index 1% high and 3% (34 cases); dielectric constant κ 3% low and 37% (76 cases); Tauc gap 13% low and 23% (31 cases, and 1 with no value). Over amorphous materials of all sorts, they were 1% high and 2% for 50 bond lengths, and 1% high and 13% for 53 coordination numbers. No formation energy or thermal conductivity was compared.", "properties": {"density": {"bar": "met", "least_change_taken_as_resolved": "12%"}, "Young's modulus": {"bar": "missed, with an error in a change of 21% (23% among films), against a bar of 11% and 64% for predicting no change", "least_change_taken_as_resolved": "26%"}, "refractive index": {"bar": "missed, with an error in a change of 4.1% among films, against a bar of 3.5% and 19% for predicting no change", "least_change_taken_as_resolved": "7%"}, "dielectric constant κ": {"bar": "missed, with an error in a change of 37% (45% among films), against a bar of 15% and 90% for predicting no change", "least_change_taken_as_resolved": "57%"}, "Tauc gap": {"bar": "missed, with an error in a change of 23%, against a bar of 9% and 39% for predicting no change", "least_change_taken_as_resolved": "26%"}, "mean bond length": {"bar": "missed, with an error in a change of 2.7% among films, against a bar of 2% and 22% for predicting no change", "least_change_taken_as_resolved": "4%"}, "mean coordination number": {"bar": "missed, with an error in a change of 13% (15% among films), against a bar of 10% and 69% for predicting no change", "least_change_taken_as_resolved": "17%"}}}, "atoms_in_the_cell": {"Al": 18, "O": 60, "Si": 6, "Y": 14}, "density_g_per_cm3": 3.766, "youngs_modulus_gpa": 99.316, "mean_coordination": 4.974, "mean_bond_length_angstrom": 2.016, "formation_energy_ev_per_atom": -3.435, "static_dielectric_constant": 10.308, "refractive_index": 1.749, "tauc_gap_ev": 5.713, "bulk_modulus_gpa": 96.232, "shear_modulus_gpa": 37.394, "electronic_dielectric_constant": 3.002, "hse06_gap_between_levels_at_gamma_ev": 5.16, "failures": [], "structure_from_the_learned_potential": {"cubic_cell_side_angstrom": 10.809, "positions_angstrom": {"Al": [[9.192, 5.264, 9.36], [0.514, 7.989, 5.74], [8.877, 8.694, 7.864], [9.646, 0.03, 6.459], [10.374, 8.787, 10.612], [7.2, 9.85, 2.789], [6.404, 6.061, 3.344], [7.983, 1.602, 0.883], [9.567, 3.605, 1.665], [4.886, 2.545, 10.741], [6.209, 6.504, 7.447], [4.444, 8.235, 2.189], [5.157, 10.534, 0.598], [7.065, 7.961, 5.405], [5.202, 8.974, 8.653], [7.022, 4.698, 0.406], [8.614, 2.286, 4.58], [1.746, 10.785, 0.546]], "O": [[8.83, 8.859, 9.647], [1.771, 1.191, 1.846], [10.299, 5.097, 2.409], [9.278, 0.677, 4.886], [1.226, 3.377, 0.321], [6.037, 1.309, 0.528], [1.207, 3.199, 8.208], [7.772, 3.362, 1.289], [6.837, 4.864, 7.219], [4.943, 7.745, 0.595], [8.2, 10.359, 7.381], [5.282, 10.332, 7.528], [2.948, 8.954, 2.746], [1.34, 10.755, 4.071], [4.382, 5.661, 7.756], [5.6, 4.106, 10.316], [1.857, 3.498, 2.895], [2.376, 1.192, 6.814], [5.833, 4.569, 4.099], [7.786, 7.609, 6.992], [0.682, 8.606, 9.234], [8.734, 3.586, 5.746], [10.289, 7.302, 0.74], [0.959, 2.829, 5.523], [2.143, 8.579, 5.246], [3.522, 8.601, 8.711], [10.03, 6.57, 8.542], [8.059, 8.606, 1.949], [5.534, 9.763, 2.153], [9.026, 3.851, 8.334], [9.896, 1.94, 1.08], [4.537, 1.837, 9.142], [9.846, 4.399, 10.728], [6.96, 9.525, 4.555], [3.849, 10.6, 4.671], [9.713, 2.851, 3.371], [1.286, 7.048, 7.037], [0.25, 9.932, 0.996], [1.314, 0.685, 9.814], [5.95, 7.427, 8.911], [7.667, 6.827, 4.23], [10.203, 9.1, 6.561], [2.563, 5.37, 4.675], [4.754, 2.581, 5.812], [3.643, 2.976, 1.027], [7.691, 5.808, 10.019], [6.969, 2.375, 7.405], [1.723, 6.187, 9.463], [4.861, 6.905, 3.274], [2.951, 5.898, 1.126], [3.47, 10.543, 0.181], [5.5, 7.399, 6.039], [10.555, 1.221, 7.358], [8.073, 0.466, 2.269], [8.454, 1.383, 10.005], [7.014, 5.906, 1.711], [10.678, 6.928, 4.53], [6.837, 2.028, 4.411], [6.019, 9.794, 10.035], [4.379, 2.629, 3.381]], "Si": [[2.573, 9.69, 4.123], [0.76, 7.124, 8.579], [7.964, 3.667, 7.151], [1.055, 2.172, 7.02], [5.536, 3.011, 4.408], [2.113, 2.727, 1.45]], "Y": [[7.158, 7.804, 0.064], [4.976, 3.55, 7.813], [10.548, 2.327, 9.691], [3.687, 4.878, 2.851], [9.38, 7.063, 2.749], [2.989, 0.085, 8.648], [0.879, 5.575, 0.603], [0.423, 4.623, 4.384], [3.368, 6.781, 6.059], [5.763, 0.256, 5.599], [2.67, 1.778, 4.565], [10.366, 0.597, 2.723], [6.937, 0.674, 8.839], [3.856, 6.586, 9.923]]}}, "structure_relaxed_by_dft": {"cubic_cell_side_angstrom": 10.802, "positions_angstrom": {"Al": [[9.179, 5.273, 9.35], [0.523, 7.987, 5.733], [8.872, 8.688, 7.856], [9.638, 0.025, 6.449], [10.355, 8.799, 10.607], [7.194, 9.848, 2.795], [6.412, 6.055, 3.343], [7.963, 1.607, 0.886], [9.571, 3.601, 1.657], [4.89, 2.546, 10.73], [6.216, 6.494, 7.45], [4.44, 8.217, 2.176], [5.149, 10.532, 0.607], [7.056, 7.957, 5.408], [5.186, 8.962, 8.657], [7.027, 4.704, 0.415], [8.615, 2.273, 4.563], [1.747, 10.785, 0.554]], "O": [[8.819, 8.877, 9.639], [1.768, 1.195, 1.857], [10.3, 5.086, 2.412], [9.285, 0.667, 4.872], [1.183, 3.387, 0.36], [6.031, 1.31, 0.536], [1.193, 3.217, 8.195], [7.767, 3.367, 1.302], [6.841, 4.861, 7.194], [4.948, 7.721, 0.587], [8.188, 10.348, 7.364], [5.266, 10.316, 7.528], [2.936, 8.927, 2.725], [1.324, 10.717, 4.064], [4.408, 5.64, 7.772], [5.6, 4.113, 10.324], [1.872, 3.498, 2.913], [2.371, 1.189, 6.812], [5.837, 4.557, 4.076], [7.784, 7.6, 6.991], [0.678, 8.623, 9.234], [8.737, 3.576, 5.722], [10.266, 7.304, 0.726], [0.956, 2.82, 5.51], [2.156, 8.555, 5.24], [3.506, 8.572, 8.678], [10.022, 6.583, 8.548], [8.067, 8.614, 1.957], [5.532, 9.74, 2.146], [9.036, 3.867, 8.313], [9.878, 1.931, 1.067], [4.562, 1.83, 9.129], [9.819, 4.412, 10.726], [6.952, 9.521, 4.558], [3.846, 10.583, 4.646], [9.719, 2.841, 3.355], [1.274, 7.046, 7.038], [0.25, 9.93, 1.001], [1.319, 0.71, 9.822], [5.956, 7.431, 8.904], [7.664, 6.826, 4.238], [10.207, 9.098, 6.562], [2.563, 5.373, 4.705], [4.75, 2.582, 5.79], [3.627, 2.97, 0.997], [7.672, 5.808, 10.0], [6.978, 2.371, 7.395], [1.726, 6.202, 9.473], [4.874, 6.898, 3.263], [2.952, 5.889, 1.144], [3.464, 10.524, 0.187], [5.496, 7.387, 6.041], [10.539, 1.222, 7.352], [8.052, 0.477, 2.271], [8.426, 1.425, 9.989], [7.056, 5.915, 1.721], [10.666, 6.943, 4.514], [6.842, 2.016, 4.405], [6.002, 9.789, 10.036], [4.379, 2.61, 3.356]], "Si": [[2.571, 9.665, 4.11], [0.763, 7.137, 8.584], [7.97, 3.667, 7.133], [1.049, 2.172, 7.013], [5.539, 2.997, 4.382], [2.107, 2.734, 1.462]], "Y": [[7.158, 7.81, 0.062], [4.987, 3.532, 7.791], [10.532, 2.333, 9.684], [3.68, 4.893, 2.881], [9.356, 7.039, 2.739], [2.975, 0.07, 8.635], [0.878, 5.584, 0.616], [0.423, 4.627, 4.396], [3.364, 6.773, 6.114], [5.749, 0.251, 5.604], [2.662, 1.771, 4.543], [10.354, 0.599, 2.714], [6.929, 0.667, 8.832], [3.871, 6.543, 9.925]]}}, "run_times": ["melt and quench on the learned potential PET-MAD-S 1.6 (with VASP's single points, to correct its pressure), 6 runs (98 to 103 atoms): 3,761 to 7,733 s each on 4 vCPUs (AMD EPYC, Intel Xeon).", "r²SCAN+rVV10 relaxation in VASP, 6 runs (98 to 103 atoms): 472 to 958 s each on 16 vCPUs (AMD EPYC).", "r²SCAN response to a field in VASP, 4 runs (98 to 103 atoms): 957 to 2,070 s each on 16 vCPUs (AMD EPYC, Intel Xeon).", "r²SCAN+rVV10 force constants in VASP, 4 runs (98 to 103 atoms): 652 to 3,336 s each on 16 vCPUs (AMD EPYC, Intel Xeon).", "r²SCAN+rVV10 elastic constants in VASP, 6 runs (98 to 103 atoms): 709 to 3,607 s each on 16 vCPUs (AMD EPYC, Intel Xeon).", "HSE06 levels in VASP, 4 runs (98 to 103 atoms): 112 to 262 s each on 16 vCPUs (AMD EPYC, Intel Xeon).", "r²SCAN optical spectrum in VASP, 4 runs (98 to 103 atoms): 795 to 1,215 s each on 16 vCPUs (AMD EPYC)."]}